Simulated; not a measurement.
{"formula": "C16H32Co3N6O16S2", "space_group": "P-1", "property": "band gap", "method": {"name": "HSE06, without phonons or spin–orbit coupling", "program": "dft", "known_error": "In our tests on 44 magnetic insulators of 3d metals, HSE06 missed the measured gap, mostly an edge of absorption, by 0.7 eV on average, and was usually too wide."}, "notes": ["Whether the gap is direct is judged in the zone of the magnetic cell, which is twice as large as the crystal's primitive cell and folds its bands.", "Excitations within a partly filled d shell can absorb light far below this gap.", "The remaining notes are on the crystal's structure and ground state.", "r²SCAN+rVV10 can choose the wrong magnetic order, or give one to a crystal that really has none."], "structure": {"cell": {"a": 8.357, "b": 9.281, "c": 9.411, "alpha": 71.82, "beta": 64.48, "gamma": 89.43}, "sites": [["N", "2i", 0.0834, 0.7428, 0.6596], ["N", "2i", 0.2187, 0.883, 0.8303], ["N", "2i", 0.2313, 0.0929, 0.9948], ["H", "2i", -0.0127, 0.9462, 0.691], ["H", "2i", 0.0213, 0.2878, 0.3609], ["H", "2i", 0.0556, 0.5379, 0.845], ["H", "2i", 0.0846, 0.3312, 0.0836], ["H", "2i", 0.1487, 0.6624, 1.0082], ["H", "2i", 0.1475, 0.9631, 0.4852], ["H", "2i", 0.194, 0.7088, 0.5761], ["H", "2i", 0.2423, 0.2039, 0.9884], ["H", "2i", 0.2346, 0.0272, 0.1031], ["H", "2i", 0.2865, 0.0784, 0.6145], ["H", "2i", 0.318, 0.6786, 0.8059], ["H", "2i", 0.3583, 0.8377, 0.974], ["H", "2i", 0.3837, 0.9141, 0.5764], ["H", "2i", 0.3997, 0.1623, 0.7379], ["H", "2i", 0.4989, 0.8981, 0.7559], ["H", "2i", 0.5158, 0.1081, 0.8583], ["Co", "1a", 0, 0, 0], ["Co", "2i", 0.3085, 0.4828, 0.3298], ["C", "2i", 0.0509, 0.6581, 0.8341], ["C", "2i", 0.1124, 0.9115, 0.6175], ["C", "2i", 0.1902, 0.7145, 0.8743], ["C", "2i", 0.2621, 0.954, 0.6518], ["C", "2i", 0.3768, 0.9182, 0.853], ["C", "2i", 0.3928, 0.0796, 0.8526], ["C", "2i", 0.4356, 0.4319, 0.0152], ["C", "2i", 0.4586, 0.5705, 0.5158], ["O", "2i", 0.0487, 0.2003, 0.7972], ["O", "2i", 0.1059, 0.3095, 0.5084], ["O", "2i", 0.1093, 0.5944, 0.2797], ["O", "2i", 0.1769, 0.8439, 0.2903], ["O", "2i", 0.3155, 0.369, 0.1622], ["O", "2i", 0.3378, 0.6063, 0.4694], ["O", "2i", 0.461, 0.3958, 0.8895], ["O", "2i", 0.4848, 0.3611, 0.4163], ["S", "2i", 0.0358, 0.7332, 0.3145]], "relaxed_in": "r²SCAN+rVV10", "starting_structure": "a measured one from the Crystallography Open Database"}, "values": {"band_gap_eV": 3.93, "gap_type": "direct", "least_direct_gap_eV": 3.93}, "ground_state": {"method": "r²SCAN+rVV10", "program": "dft", "energy_above_hull_meV_per_atom": 156, "band_gap_eV": 1.86, "magnetic_order": "antiferromagnetic"}, "run_times": {"this_property": ["HSE06 single point with band energies (150 atoms, 4 k-points, bands at 1 k-point, spin-polarised): 2.3 min on 32 vCPUs (AMD EPYC)."]}}